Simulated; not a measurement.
{"formula": "Sr2CaCu4O8", "space_group": "Cmmm", "property": "magnetic ground state among collinear orders", "method": {"name": "r²SCAN", "program": "dft", "known_error": "On oxides and halides that come out as metals without a U in our tests, it told rightly whether a magnet has a net moment or is an antiferromagnet in 25 of 44, and gave moments to 32 of 38 that have no magnetic order. Its competing phases and elements may have used any of our builds. Put on one zero, their energies agreed within 0.13 meV per atom in nine of ten, but about one magnetic run in fifty ended in another state."}, "caution": "Some of these results are doubtful; see the notes after them.", "structure": {"cell": {"a": 3.779, "b": 26.743, "c": 3.727}, "sites": [["Sr", "4i", 0, 0.1309, 0], ["Ca", "2a", 0, 0, 0], ["Cu", "4j", 0, 0.2879, 0.5], ["Cu", "4j", 0, 0.4364, 0.5], ["O", "4i", 0, 0.4421, 0], ["O", "4j", 0, 0.0585, 0.5], ["O", "4j", 0, 0.2176, 0.5], ["O", "4j", 0, 0.3553, 0.5]], "relaxed_in": "r²SCAN", "starting_structure": "a calculated one, made by putting other elements into a structure from the Materials Project or the Crystallography Open Database and relaxing it with the learned potential PET-OMat"}, "values": {"magnetic_order": "none", "kind_of_order_is_decided_in_this_method": false, "net_moment_μB_per_formula_unit": 0.0, "list_of_orders": [{"order": "spins opposed in all of the Cu2–Cu2 pairs at 3.39 Å (0.2 μB on Cu)", "energy_meV_per_magnetic_atom": -7.0}, {"order": "parallel spins (0.2 μB on Cu)", "energy_meV_per_magnetic_atom": -3.6}, {"order": "parallel spins (0.1 μB on Cu)", "energy_meV_per_magnetic_atom": -3.0}, {"order": "no moments", "energy_meV_per_magnetic_atom": 0}]}, "ground_state": {"method": "r²SCAN", "program": "dft", "energy_above_hull_meV_per_atom": 23}, "notes_on_the_results": {"notes": ["By their coarse meshes of k-points, the list's energies can be several meV off.", "The magnetic order is undecided, since the lowest states are too close to rank with confidence. One of them has a net moment of 0.5 μB per formula unit, and the values are for another.", "This is the lowest state found from 11 collinear starts. The list's distances and energies, per magnetic atom, are from rougher runs with fewer k-points, on the structure relaxed from parallel spins. With the two compared states relaxed and with the full k-points, the lowest of them no longer lies lower. The atoms that count as magnetic here are half of the Cu.", "By the formula's charges, there are holes on its Cu or its anions, which r²SCAN may spread too far. So the real crystal may have moments or a gap, as most other salts with such holes do in our calculations."]}}